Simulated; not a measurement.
{"formula": "Sr2CuAtO6", "space_group": "I4/m", "property": "relaxed structure and formation energy", "method": {"name": "r²SCAN+U (U = 3 eV on Cu)", "program": "our DFT code", "known_error": "On oxides, oxysalts and halides of mono- and divalent Cu in our tests, each left out of the fit of its elements' energies, it missed measured formation enthalpies by 0.02 eV per atom on average."}, "notes": ["A learned potential took the relaxation's first steps, and DFT finished it. No distortion of lower symmetry was looked for, except any that an order of spins or orbitals brings, so the crystal may be unstable against one.", "The values with spin–orbit coupling rest on a further run, with no atom moved and the spins started along c. All the others leave it out. In our tests on six compounds, our DFT code and VASP differed by 0.01 eV per atom on average in the coupling's effect on the formation energy.", "The hull is built from a list of measured and predicted phases of these elements, in the same method. Most of those were relaxed by a learned potential and then loosely by DFT, which in a few left the potential's cell as it was.", "The energies of the metals with a U, and of O₂, F₂ and Cl₂, each have a shift that is fitted to measured formation enthalpies.", "A label such as O1 counts that element's sites, in the structure's order.", "Our list of phases has no other structure of this formula, so none was compared.", "Nearly all the compounds of At from which the hull is built are copies of like elements' compounds, so a missing competing phase is likelier than usual.", "Spin–orbit coupling, left out unless a result names it, is strong in At. In our r²SCAN tests it raised four astatides' formation energies by 0.2 eV per At atom, lowered KAtF₄'s by as much, and narrowed the astatides' gaps by up to 0.9 eV.", "Astatine has no stable isotope, so this crystal is radioactive.", "r²SCAN+U can choose the wrong magnetic order, or give one to a crystal that really has none."], "caution": "Some of these results are doubtful; see the notes after them.", "structure": {"cell": {"a": 5.599, "c": 8.6}, "sites": [["Sr", "4d", 0, 0.5, 0.25], ["Cu", "2a", 0, 0, 0], ["At", "2b", 0, 0, 0.5], ["O", "4e", 0, 0, 0.2599], ["O", "8h", 0.1903, 0.2977, 0]], "relaxed_in": "r²SCAN+U (U = 3 eV on Cu)", "before_relaxation": {"source": "a guess, made by putting other elements into another crystal's structure, with its cell estimated from like compounds, by learned potentials and a fit to DFT's volumes", "space_group": "I4/m", "cell": {"a": 5.652, "c": 8.385}, "sites": [["Sr", "4d", 0, 0.5, 0.25], ["Cu", "2a", 0, 0, 0], ["At", "2b", 0, 0, 0.5], ["O", "4e", 0, 0, 0.2527], ["O", "8h", 0.1904, 0.2963, 0]]}}, "values": {"formation_energy_eV_per_atom": -1.702, "energy_above_hull_meV_per_atom": 7, "band_gap_eV": 0.0, "states_at_fermi_level_per_eV_per_atom": 0.03, "unenhanced_sommerfeld_coefficient_mJ_per_K2_per_mol_of_atoms": 0.07, "density_g_per_cm3": 6.71, "volume_Å3_per_atom": 13.48, "magnetic_order": "antiferromagnetic", "kind_of_order_is_decided_in_this_method": true, "net_moment_μB_per_formula_unit": 0.0, "formation_energy_with_spin_orbit_eV_per_atom": -1.631, "band_gap_with_spin_orbit_eV": 0.0, "states_at_fermi_level_with_spin_orbit_per_eV_per_atom": 0.03, "dimensions_of_bonding": 3, "is_polar": false, "nearest_neighbours_Å": {"Cu–O": 1.98, "At–O": 2.06, "Sr–O": 2.65}, "neighbours": {"Sr": "12 O (4 at 2.65, 4 at 2.80 and 4 at 3.23 Å) [distorted SrO₁₂ cuboctahedron]", "Cu": "6 O (4 at 1.98 and 2 at 2.24 Å) [CuO₆ octahedron, uneven bonds]", "At": "6 O (2 at 2.06 and 4 at 2.07 Å)", "O1": "1 At at 2.06 Å, 1 Cu at 2.24 Å (At–O–Cu 180°) and 4 Sr at 2.80 Å", "O2": "1 Cu at 1.98 Å, 1 At at 2.07 Å (Cu–O–At 156°) and 4 Sr (2 at 2.65 and 2 at 3.23 Å)"}, "shortest_distances_of_other_pairs_Å": {"Sr–Cu": 3.53, "Sr–At": 3.53, "Sr–Sr": 3.96}, "lowest_mixture_of_other_formulas": [{"formula": "Sr3AtO6", "space_group": "R-3", "share_of_atoms": 0.5, "formation_energy_eV_per_atom": -2.203, "structure_is_by_analogy": true}, {"formula": "SrAt2O6", "space_group": "P-1", "share_of_atoms": 0.225, "formation_energy_eV_per_atom": -1.213, "structure_is_by_analogy": true}, {"formula": "SrCu2O4", "space_group": "I4_1/a", "share_of_atoms": 0.175, "formation_energy_eV_per_atom": -1.443, "structure_is_by_analogy": true}, {"formula": "CuO", "space_group": "C2/c", "share_of_atoms": 0.1, "formation_energy_eV_per_atom": -0.813, "structure_is_from": "the Materials Project"}], "energy_above_that_mixture_meV_per_atom": 7}, "notes_on_the_results": {"notes": ["The states at the Fermi level are averaged over about 0.1 eV. Its bands overlap so little that this average may be what gives it most of them, so they and the Sommerfeld coefficient are only rough.", "Through its 12 O, Sr shares faces with 6 Sr, 4 Cu and 4 At, and corners with 12 Sr. Through its 6 O, Cu shares faces with 8 Sr, and corners with 6 At. Through its 6 O, At shares faces with 8 Sr, and corners with 6 Cu.", "The formation energy is relative to fcc Sr (ferromagnetic in r²SCAN, unlike the real metal; the moments lower that metal by about 8 meV per Sr atom), Cu's fitted energy, solid At₂ (a calculated form, as the solid has never been made) and O₂'s fitted energy.", "The relaxed crystal is itself among the listed phases, one built by analogy with a form of Sr₂CuIO₆.", "Occupations of the d shells' natural orbitals, out of 1 for each spin, with U = 3 eV on Cu: Cu, majority 1.00 × 3, 0.98, 0.96 and minority 1.00 × 3, 0.93, 0.42.", "The electrons with a U may settle in several states, and this is the lowest that a search found in this cell.", "It has no gap, as the valence and conduction bands overlap, by at least 0.13 eV.", "With spin–orbit coupling it has no gap, as the valence and conduction bands overlap by at least 0.15 eV. Without it there is none, as they overlap by at least 0.13 eV. The two overlaps come from different k-points, so a change in them needn't all be the coupling's.", "The crystal comes out as a metal with its U, which suits insulators: a U favours moments, and an order of charges or orbitals that would open a gap can be missed."]}, "run_times": {"relaxation_and_ground_state": ["The learned potential PET-MAD, first guess at the structure, which DFT may not use (10 atoms): 12 s on 4 vCPUs (Intel Xeon).", "Our DFT code, r²SCAN+U single point, 7 runs: from 20 s (10 atoms, 128 k-points, light settings) to 38 s (20 atoms, 36 k-points, spin-polarised, light settings) on 4 vCPUs (Intel Xeon), summing to 3.5 min.", "Our DFT code, r²SCAN+U single point, 5 runs (spin-polarised): from 11 s (20 atoms, 64 k-points, light settings) to 4.5 min (20 atoms, 392 k-points) on 16 vCPUs (Intel Xeon), summing to 6.7 min.", "Our DFT code, r²SCAN+U search for the lowest filling of the orbitals, 2 runs (spin-polarised, light settings): 26 s (20 atoms, 8 k-points) and 36 s (10 atoms, 16 k-points) on 4 vCPUs (Intel Xeon).", "Our DFT code, r²SCAN+U relaxation, 2 runs (spin-polarised): 1.9 min (10 atoms, 300 k-points, 8 steps) and 3.5 min (20 atoms, 392 k-points, 5 steps) on 16 vCPUs (Intel Xeon).", "Our DFT code, r²SCAN+U relaxation (20 atoms, 392 k-points, spin-polarised, 5 steps): 9.3 min on 32 vCPUs (Intel Xeon).", "Our DFT code, r²SCAN+U single point with band energies, 3 runs (20 atoms, 392 k-points, spin-polarised): from 70 s (bands at 18 k-points) to 2.3 min (bands at 128 k-points) on 16 vCPUs (Intel Xeon), summing to 4.8 min.", "Our DFT code, r²SCAN+U single point with density of states (20 atoms, 64 k-points, 512-point k-mesh for the density of states, spin-polarised): 47 s on 16 vCPUs (Intel Xeon).", "Our DFT code, r²SCAN+U+SOC single point with density of states (20 atoms, 64 k-points, 512-point k-mesh for the density of states): 5.6 min on 16 vCPUs (Intel Xeon).", "Our DFT code, r²SCAN+U+SOC single point with band energies (20 atoms, 64 k-points, bands at 12 k-points): 3.6 min on 16 vCPUs (Intel Xeon).", "Together these used 12 vCPU-hours."]}}